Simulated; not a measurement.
{"formula": "Sc2TeO6", "space_group": "P4_2/mnm", "property": "point defect", "of": {"defect": "interstitial H"}, "method": {"name": "DD-RSH-CAM supercell at one k-point, with the atoms held where r²SCAN left them after a search in PBEsol, and corrected for its size", "program": "VASP 6.6.1, with our DFT code for the band gap and the permittivities, and pydefect 0.10.1 for the correction"}, "notes": ["Charges from +1 to −1 were calculated, in a supercell of 72 atoms whose images lie 9.5 Å apart. There, at one mean-value k-point, away from Γ, VASP relaxed twelve defect structures with PBEsol, and then, with r²SCAN, the best at each charge that the defect held. A relaxation stops, often at its first step in the second functional, once it is predicted to gain under 4 meV more in the first or 8 meV in the second, and that gain is counted. One that runs out of steps may have up to 50 meV left. The size correction (after Kumagai and Oba) uses a static permittivity of 14.7 to 15.6 by axis.", "VASP then ran DD-RSH-CAM on three of the defect's structures and on the perfect cell, with the atoms held. Those are the states that were stable in r²SCAN or might become so, and the hybrid hasn't tested any other charge. The valence-band top is the perfect cell's highest level, moved by r²SCAN's step from its k-point to the true top, and the gap of 6.0 eV is DD-RSH-CAM's by our DFT code. These values leave out spin–orbit coupling, which hardly changes the ground state's gap. DD-RSH-CAM's share of exact exchange falls from 100% at short range to 24% at long range, which is the inverse of the crystal's electronic permittivity, and is half way between at 0.3 Å.", "Only its likeliest places were calculated, so a lower one may have been missed. Only the nearest neighbours are listed, so longer bonds may be left out.", "In our tests on nine oxides of Zn, Cd or main-group metals, DD-RSH-CAM's gap was always wider than the measured one, by 0.7 eV on average. So this gap may be too wide, and levels may lie nearer one edge or both than is given.", "The remaining notes are on the crystal's structure and ground state.", "The gap in r²SCAN is typically 20 to 30% too narrow, by our tests."], "caution": "Some of these results are doubtful; see the notes after them.", "values": {"host_band_gap_eV": 5.95, "stable_charges": [1, -1], "transition_levels": [{"charges": "+1/-1", "above_valence_band_eV": 4.21, "below_conduction_band_eV": 1.75}]}, "structure": {"cell": {"a": 4.739, "c": 9.46}, "sites": [["Sc", "4e", 0, 0, 0.3351], ["Te", "2a", 0, 0, 0], ["O", "4f", 0.2889, 0.2889, 0], ["O", "8j", 0.3117, 0.3117, 0.3463]], "relaxed_in": "r²SCAN", "starting_structure": "a calculated one from the Alexandria database"}, "ground_state": {"method": "r²SCAN", "program": "our DFT code", "energy_above_hull_meV_per_atom": 11, "magnetic_order": "none"}, "notes_on_the_results": {"notes": ["As the Fermi level rises through the gap, the defect's charge goes from +1 to −1. (+1/−1) lies 4.21 eV above the valence-band top and 1.75 eV below the conduction-band bottom. It takes more than one electron at once (negative U), and there the charge 0 lies 0.44 eV higher.", "Counting from the valence-band top, the study from r²SCAN's energies, in HSE06's gap of 4.3 eV, has (+1/−1) at 3.05 eV. That puts (+1/−1) 1.30 eV below HSE06's conduction-band bottom.", "At a charge of +1, it has 1 O at 1.01 Å. At a charge of −1, it has 1 O at 0.98 Å.", "At a charge of −1, DD-RSH-CAM leaves a force of 0.8 eV/Å, net of any in the perfect cell, on an atom, so that state might gain up to some tenths of an eV by relaxing.", "The remaining notes are on the crystal's structure and ground state.", "The crystal lies 11 meV per atom above another structure of this formula, one from the Materials Project in space group P321."], "on_the_method": {"known_error": "This sort of defect wasn't checked systematically, but donors' levels deeper than 0.1 eV were 0.4 eV from measured ones on average, and anion vacancies' 0.2 eV."}}, "run_times": {"this_property": ["Our DFT code, r²SCAN DFPT permittivity and Born charges with their ground state (18 atoms, 75 k-points, further k-points of its own for the field's response): 22 s on 16 vCPUs (Intel Xeon).", "Our DFT code, RPA@r²SCAN dielectric matrix at one q-point with its ground state (18 atoms, 4 k-points, 886 empty bands, 150 eV screening cutoff): 30 s on 16 vCPUs (Intel Xeon).", "Our DFT code, DD-RSH-CAM single point (18 atoms, 32 k-points): 41 s on 16 vCPUs (AMD EPYC).", "Our DFT code, DD-RSH-CAM's screened stand-in single point with band energies (18 atoms, 32 k-points, bands at 1 k-point): 49 s on 16 vCPUs (Intel Xeon).", "Our DFT code, r²SCAN single point (18 atoms, 75 k-points): 12 s on 4 vCPUs (Intel Xeon).", "Our DFT code, HSE06 single point with band energies (18 atoms, 32 k-points, bands at 1 k-point): 21 s on 16 vCPUs (AMD EPYC).", "Our DFT code, r²SCAN single point with band energies (18 atoms, 108 k-points, bands at 4 k-points): 21 s on 4 vCPUs (Intel Xeon).", "Our DFT code, r²SCAN DFPT Γ-point phonons, permittivity and Born charges with their ground state (18 atoms, 75 k-points, further k-points of its own for the field's response): 21 s on 16 vCPUs (AMD EPYC).", "pydefect, finite-size charge corrections, 14 runs: 1 to 3 s each on 4 vCPUs (AMD EPYC), summing to 30 s.", "Its runs, timed or not, include those on the perfect crystal, and the semilocal search for the defect's structures."]}}